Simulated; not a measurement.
{"formula": "V2MnCo9", "space_group": "P4/mmm", "property": "orbital make-up of the electronic states", "method": {"name": "r²SCAN, with Löwdin's projections of the states", "program": "our DFT code", "known_error": "In our tests on 61 crystals, our DFT code and VASP agreed within 0.05 eV on a centre and 1 point on a share nine times in ten, but another choice of orbitals often changes a share by 10 to 60% of itself, and typically moves a centre by 0.1 eV, or by 0.3 for an early metal's d and 0.7 for a metal's p."}, "notes": ["Our DFT code projects the states on free atoms' orbitals, made orthogonal by Löwdin's method, and our own script averages over energy, so counts and shares are approximate.", "A shell's centre is the mean energy of the middle 80% of its filled states, over all its element's atoms, and its marks are the means around their 10% and 90% points. Its count includes its share of the bonds, so a formally empty shell has one too.", "Energies are from the Fermi level, and states are counted down to −12 eV, or −17 for V 3d. A shell may have gaps between its marks, so its centre is a mean and needn't be a level. Weight in a distant band can pull a mark far out, and the centre too.", "Densities of states are of both spins, and are converged to about 5%, except beside narrow peaks and in dips. Those at the Fermi level are averaged over about 0.1 eV, so beside a steep edge they take in its tail.", "The rest of the states lies in shells that aren't named, such as most elements' outer s, or in no orbital, as between the atoms. Most metals' empty p shells aren't projected on, so their neighbours' counts and shares take in part of that weight.", "The remaining notes are on the crystal's structure and ground state.", "r²SCAN puts the magnetic metals Cr, Fe and Co too low in energy beside many of their compounds, so one that has been made can seem unstable, most of all where that element is among its competing phases.", "r²SCAN can give a metal moments that are too large, or that the real one lacks, and can choose the wrong order."], "values": {"filled_shells": {"V 3d": {"electrons_per_atom": 3.9, "centre_eV": -2.85, "lower_mark_eV": -4.9, "upper_mark_eV": -0.8}, "Mn 3d": {"electrons_per_atom": 5.8, "centre_eV": -2.32, "lower_mark_eV": -4.7, "upper_mark_eV": -0.8}, "Co 3d": {"electrons_per_atom": 7.8, "centre_eV": -2.65, "lower_mark_eV": -4.6, "upper_mark_eV": -0.9}}, "states_at_the_fermi_level_per_eV_per_atom": 0.85, "mean_states_per_eV_per_atom_in_ranges_from_the_fermi_level": {"−1.5 to 0 eV": 1.17, "−0.3 to 0 eV": 0.72, "0 to 0.3 eV": 0.89, "0 to 1.5 eV": 1.27}, "shares_at_the_fermi_level_percent": {"Co 3d": 79, "V 3d": 10, "Mn 3d": 4, "the rest": 8}, "states_at_the_fermi_level_per_eV_per_atom_of_its_element": {"V 3d": 0.5, "Mn 3d": 0.39, "Co 3d": 0.89}}, "structure": {"cell": {"a": 3.542, "c": 10.718}, "sites": [["V", "2g", 0, 0, 0.3353], ["Mn", "1a", 0, 0, 0], ["Co", "1c", 0.5, 0.5, 0], ["Co", "2e", 0, 0.5, 0.5], ["Co", "2h", 0.5, 0.5, 0.3372], ["Co", "4i", 0, 0.5, 0.1727]], "relaxed_in": "r²SCAN", "starting_structure": "a calculated one from the Alexandria database"}, "ground_state": {"method": "r²SCAN", "program": "our DFT code", "energy_above_hull_meV_per_atom": 91, "magnetic_order": "ferrimagnetic"}, "notes_on_the_results": {"notes": ["Within 1.5 eV of the Fermi level the density of states, per eV and atom and averaged over about 0.1 eV, is highest (1.96) at −1.15 eV. Within 1.5 eV of the Fermi level it is lowest (0.66) at −0.35 eV."]}, "run_times": {"this_property": ["Our DFT code, r²SCAN single point with density of states (12 atoms, 400 k-points, 2,166-point k-mesh for the density of states, spin-polarised): 83 s on 16 vCPUs (Intel Xeon)."]}}